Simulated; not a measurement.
{"formula": "AlN", "space_group": "P6_3mc", "property": "orbital make-up of the electronic states", "method": {"name": "r²SCAN, with Löwdin's projections of the states", "program": "our DFT code", "known_error": "In our tests on 61 crystals, our DFT code and VASP agreed within 0.05 eV on a centre and 1 point on a share nine times in ten, but another choice of orbitals often changes a share by 10 to 60% of itself, and typically moves a centre by 0.1 eV, or by 0.3 for an early metal's d and 0.7 for a metal's p."}, "notes": ["Our DFT code projects the states on free atoms' orbitals, made orthogonal by Löwdin's method, and our own script averages over energy, so counts and shares are approximate.", "A shell's centre is the mean energy of the middle 80% of its filled states, over all its element's atoms, and its marks are the means around their 10% and 90% points. Its count includes its share of the bonds, so a formally empty shell has one too.", "What a shell has below the lowest energy that is counted, as in the 2s bands of N, O and F, is left out, so its count can be short.", "Energies are from the valence-band top, and states are counted down to −12 eV. A shell may have gaps between its marks, so its centre is a mean and needn't be a level. Weight in a distant band can pull a mark far out, and the centre too.", "The shares of the highest filled and the lowest empty state are means over any states that are degenerate with them. Those within 0.3 eV can differ, since a flatter band nearby can outweigh that state.", "The remaining notes are on the crystal's structure and ground state.", "The gap in r²SCAN is typically 20 to 30% too narrow, by our tests."], "caution": "Some of these results are doubtful; see the notes after them.", "structure": {"cell": {"a": 3.107, "c": 4.978}, "sites": [["Al", "2b", "1/3", "2/3", 0], ["N", "2b", "1/3", "2/3", 0.3816]], "relaxed_in": "r²SCAN", "starting_structure": "a measured one from the Crystallography Open Database"}, "values": {"filled_shells": {"Al 3p": {"electrons_per_atom": 0.8, "centre_eV": -3.0, "lower_mark_eV": -5.2, "upper_mark_eV": -1.0}, "N 2p": {"electrons_per_atom": 4.6, "centre_eV": -2.31, "lower_mark_eV": -4.9, "upper_mark_eV": -0.7}}, "shares_within_0.3_eV_of_the_valence_band_top_percent": {"N 2p": 95, "Al 3p": 2, "the rest": 3}, "shares_within_0.3_eV_of_the_conduction_band_bottom_percent": {"Al 3p": 5, "N 2p": 3, "the rest": 92}, "shares_of_the_highest_filled_state_percent": {"N 2p": 96, "Al 3p": 1, "the rest": 3}, "shares_of_the_lowest_empty_state_percent": {"the rest": 100}}, "ground_state": {"method": "r²SCAN", "program": "our DFT code", "energy_above_hull_meV_per_atom": 0, "magnetic_order": "none"}, "notes_on_the_results": {"notes": ["The rest of the states lies in shells that aren't named, such as most elements' outer s, or in no orbital, as between the atoms. At the conduction-band bottom it is so large that the named shells are a poor description.", "The remaining notes are on the crystal's structure and ground state.", "Only estimates put some other structures of this formula higher, so one may still be lower. They rest partly on a stored DFT result in our DFT code's r²SCAN, and partly on structures that a learned potential relaxed, and DFT didn't."]}, "run_times": {"this_property": ["Our DFT code, r²SCAN single point with density of states (4 atoms, 405 k-points, 4,851-point k-mesh for the density of states): 5 s on 4 vCPUs (AMD EPYC)."]}}